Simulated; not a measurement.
{"formula": "Sr2Sn", "space_group": "Pnma", "property": "Seebeck coefficient against doping and temperature", "of": {"carriers": "electrons"}, "method": {"name": "Boltzmann equation at a constant relaxation time, on HSE06's bands with spin–orbit coupling, as our own script fitted them to its levels and r²SCAN's", "program": "The DFT code and BoltzTraP2 26.3.1", "known_error": "In our tests on 16 doped crystals with gaps under 1 eV in r²SCAN, it missed 66 measured coefficients by 20 μV/K in the median, and nine in ten by under 70. Our checks add no k-points between the lines that a note describes, so a value can occasionally be off by several times what they show, above all where many bands cross near an edge, as in a supercell."}, "notes": ["The undoped values hang on the gap, and the coefficient above all on the assumption that electrons and holes have the same relaxation time. At 300 K they hold only for a perfect crystal, since a real one's defects can outnumber so few carriers.", "Each mass is that of one parabolic band with as many electrons and the same conductivity or Seebeck coefficient. Those are of the electrons alone, and count the undoped crystal's own among them.", "The values without an axis are for grains of all orientations side by side.", "While one sign of carrier conducts, the coefficient depends on how the relaxation time changes with energy, and not on its length. The second set of values has scattering in proportion to the density of states, which in doped crystals missed measurements by more, nearly always falling short, and sometimes had the wrong sign.", "Doping only moves the Fermi level in the static crystal's bands, which is crude at 10²¹ per cm³. Phonon drag and polarons are left out, and whether the crystal can be so doped or so heated isn't calculated."], "caution": "Some of these results are doubtful; see the notes after them.", "values": {"net_doping_per_cm3": [1e+18, 1e+19, 1e+20, 1e+21], "seebeck_coefficient_microvolt_per_K": {"300 K": [-343, -163, -86, -34], "600 K": [-469, -291, -159, -74], "900 K": [-289, -373, -224, -106]}, "seebeck_coefficient_with_scattering_by_density_of_states_microvolt_per_K": {"300 K": [-291, -111, 16, 7], "600 K": [-376, -187, -29, 4], "900 K": [-288, -248, -82, -2]}, "seebeck_coefficient_by_axis_microvolt_per_K": {"a": {"300 K": [-347, -168, -100, -47], "600 K": [-458, -310, -179, -89], "900 K": [9, -357, -246, -117]}, "b": {"300 K": [-340, -158, -66, -38], "600 K": [-456, -270, -136, -72], "900 K": [-413, -358, -202, -98]}, "c": {"300 K": [-356, -181, -123, -19], "600 K": [-524, -342, -195, -67], "900 K": [-431, -422, -252, -110]}}, "conductivity_over_relaxation_time_1e18_per_ohm_m_s": {"300 K": [0.12, 1.1, 8.5, 46], "600 K": [0.097, 0.92, 7.5, 45], "900 K": [0.22, 0.75, 6.3, 41]}, "conductivity_over_relaxation_time_by_axis_1e18_per_ohm_m_s": {"a": {"300 K": [0.055, 0.53, 4.7, 32], "600 K": [0.051, 0.48, 4.3, 32], "900 K": [0.2, 0.45, 3.9, 30]}, "b": {"300 K": [0.24, 2.3, 15, 65], "600 K": [0.19, 1.8, 13, 62], "900 K": [0.33, 1.3, 10, 57]}, "c": {"300 K": [0.049, 0.49, 5.9, 42], "600 K": [0.054, 0.53, 5.7, 40], "900 K": [0.14, 0.53, 5.0, 37]}}, "undoped_seebeck_coefficient_microvolt_per_K": {"300 K": -236, "600 K": -196, "900 K": -205}, "undoped_seebeck_coefficient_with_scattering_by_density_of_states_microvolt_per_K": {"300 K": -694, "600 K": -384, "900 K": -260}, "undoped_seebeck_coefficient_by_axis_microvolt_per_K": {"a": {"300 K": 653, "600 K": 299, "900 K": 126}, "b": {"300 K": -943, "600 K": -531, "900 K": -391}, "c": {"300 K": -540, "600 K": -413, "900 K": -384}}, "undoped_conductivity_over_relaxation_time_1e18_per_ohm_m_s": {"300 K": 2.3e-05, "600 K": 0.016, "900 K": 0.2}, "undoped_conductivity_over_relaxation_time_by_axis_1e18_per_ohm_m_s": {"a": {"300 K": 2.8e-05, "600 K": 0.018, "900 K": 0.21}, "b": {"300 K": 3.2e-05, "600 K": 0.022, "900 K": 0.26}, "c": {"300 K": 7.9e-06, "600 K": 0.0074, "900 K": 0.11}}, "undoped_carriers_of_each_sign_per_cm3": {"300 K": 120000000000000.0, "600 K": 1.1e+17, "900 K": 1.9e+18}, "fermi_level_above_the_conduction_band_bottom_eV": {"300 K": [-0.04, 0.04, 0.18, 0.4], "600 K": [-0.14, -0.02, 0.14, 0.38], "900 K": [-0.23, -0.11, 0.09, 0.35]}, "conductivity_mass_in_electron_masses": {"300 K": [0.24, 0.25, 0.33, 0.61], "600 K": [0.3, 0.31, 0.37, 0.63], "900 K": [0.39, 0.39, 0.45, 0.68]}, "seebeck_mass_in_electron_masses": {"300 K": [0.31, 0.32, 0.65, 1.1], "600 K": [0.45, 0.47, 0.72, 1.3], "900 K": [0.68, 0.7, 0.85, 1.3]}, "highest_power_factor_over_relaxation_time_1e10_W_per_m_K2_s": {"300 K": 8.3, "600 K": 25, "900 K": 47}, "doping_at_that_power_factor_per_cm3": {"300 K": 3e+20, "600 K": 4e+20, "900 K": 7e+20}, "seebeck_coefficient_at_that_power_factor_microvolt_per_K": {"300 K": -67, "600 K": -102, "900 K": -120}, "with_a_coefficient_of_at_least_100_microvolt_per_K": {"highest_power_factor_over_relaxation_time_1e10_W_per_m_K2_s": {"300 K": 3.5}, "doping_at_that_power_factor_per_cm3": {"300 K": 3e+19}, "seebeck_coefficient_at_that_power_factor_microvolt_per_K": {"300 K": -100}}, "gap_of_these_bands_eV": 0.57}, "structure": {"cell": {"a": 8.462, "b": 5.377, "c": 10.102}, "sites": [["Sr", "4c", 0.0205, 0.25, 0.1793], ["Sr", "4c", 0.1544, 0.25, 0.5745], ["Sn", "4c", 0.2518, 0.25, 0.8941]], "relaxed_in": "r²SCAN", "starting_structure": "a measured one from the Crystallography Open Database"}, "ground_state": {"method": "r²SCAN", "program": "dft", "energy_above_hull_meV_per_atom": 0, "magnetic_order": "none"}, "notes_on_the_results": {"notes": ["The bands are r²SCAN's, corrected by a fit to HSE06's own levels at 48 k-points. Near the edges the fit misses a point that is left out of it by about 7 meV, on average.", "The bands have a gap of 0.57 eV, against a gap of 0.50 eV in r²SCAN with spin–orbit coupling. HSE06 was made self-consistent on a thin k-mesh, which can widen a narrow gap by about 0.05 eV.", "Within 0.3 eV of their bottom, the conduction bands have minima at Γ (one valley), at the zone-boundary point k = (0, 0.5, 0.5) (one valley, shared by 2 bands, 0.16 eV higher) and at a point near k = (0, 0.39, 0) (2 valleys, 0.19 eV higher). Here k is in the reciprocal axes of the conventional cell. Valleys with a barrier of under 15 meV between them count as one. Where two bands cross, the interpolation can make the crossing look like a valley.", "The sums count the calculated bands' states within 1.2 eV of the band edges, with BoltzTraP2's limit on the Fermi function's argument (fd._FD_XMAX) set to 60. For the second set, our script finds the mean squared velocity at each energy in bins of 0.005 meV, on up to eight randomly shifted k-meshes.", "BoltzTraP2 interpolated the bands from 542 k-points that symmetry leaves distinct, and misses further points near the edges by about 1 meV. The crystal's lattice planes lie up to 10.1 Å apart, so each k-point near a band edge was put on a line of 12 across the zone, at right angles to those planes. As a check, the sums were repeated with lines of half as many, and with a Fourier series that is smoother from one line to the next, each time with other random shifts. That changes the given tables of Seebeck coefficients and conductivities by 5% or less, with a coefficient's size taken as at least 86 μV/K and at most 500.", "The undoped crystal's own electrons and holes change the coefficient by 10 μV/K or more up to 10¹⁹ per cm³ at 900 K, and the second set's often at heavier doping and lower temperature too. Those values hang on the gap, and on giving electrons and holes the same relaxation time.", "The highest power factor is sought among the dopings of 10¹⁷ to 10²¹ per cm³ that give the coefficient the carriers' own sign, and leave the Fermi level within 0.5 eV of the gap. At 300 K its coefficient is under 100 μV/K in size, so the carriers' own conduction of heat would leave a poor thermoelectric.", "The remaining notes are on the crystal's structure and ground state.", "Learned potentials relaxed some other structures of this formula and put them higher, and DFT didn't calculate them, so one may still be lower.", "At its size, the gap in r²SCAN is typically 20 to 40% too narrow, by our tests, and can be under half the real one."]}, "run_times": {"this_property": ["r²SCAN+SOC single point with band energies, 10 runs (12 atoms, 54 k-points): from 17 s (bands at 6 k-points) to 6.2 min (bands at 96 k-points) on 16 vCPUs, summing to 17 min.", "Gaussian-process model of a hybrid's correction to the bands, 4 runs: 2 s each on 4 vCPUs (AMD EPYC), summing to 8 s.", "HSE06+SOC single point with band energies, 4 runs (12 atoms, 12 k-points, light settings): from 1.8 min (bands at 9 k-points) to 2.7 min (bands at 12 k-points) on 32 vCPUs (AMD EPYC), summing to 9.1 min.", "BoltzTraP2, band interpolation and Boltzmann transport, 3 runs (12 atoms, 16 bands): from 24 s (542 irreducible k-points) to 27 s (442 irreducible k-points) on 4 vCPUs (Intel Xeon), summing to 78 s.", "BoltzTraP2, band interpolation and search for valleys (12 atoms, 16 bands, 164 irreducible k-points): 5 s on 4 vCPUs (Intel Xeon).", "Together these used 9.5 vCPU-hours."]}}